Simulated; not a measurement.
{"property": "core-level binding energies and their shifts (XPS)", "surface": "bare Ta(110)", "species": "iPrOH (isopropanol), adsorbed whole. Its O is bonded to 2 Ta of the surface.", "structure_from": "r²SCAN+rVV10 in our DFT code relaxed it, after a search with a learned potential. It's the lowest structure found in which the adsorbate stays whole, but the search also met a lower product of a reaction. In that functional it lies at -1.35 eV from the clean slab and the free adsorbate.", "series": ["Core levels after adsorption of water and the alcohols, ROH, on bare Ta(110), changing the group R", "Core levels after adsorption of iPrOH on the close-packed faces of bare metals, changing the metal"], "slab": "The slab was cut from the bulk crystal, with 4 atomic layers. The lowest 2 are held at the bulk's places. Here its cell has 64 Ta, 3 C, O and 8 H in all, on 1.23 nm², which makes 0.81 of the added species per nm².", "definition": "A binding energy is the energy that takes one electron out of that atom's core shell, with the other electrons relaxed and the nuclei held, as in the main line of an X-ray photoelectron spectrum (XPS). It counts from the Fermi level. For a shift from a gas, the clean face's work function is added. A shift is this line less the other, so that a positive one is a higher binding energy. Its initial-state part is the change in the depth of the shell's Kohn–Sham level without a hole, and its final-state part is the rest, which is negative where the hole is better screened. Satellites, multiplets and vibrations are left out.", "method": "Plane-wave PAW DFT in VASP 6.6.1, in r²SCAN, RPBE and PBEsol, all on that one structure, with a cutoff of 450 eV, real-space projectors, Gaussian smearing of 0.15 eV, a shifted 3×3 mesh, and the Coulomb kernel cut off across the vacuum. The PAW files are Ta_pv, C, O and H. Each energy is the difference of two self-consistent total energies, with and without the hole (ΔSCF). The hole is spherical and has no spin, and the rest of the core is frozen. The runs have no spin. The electron goes to the Fermi level. Our own classical correction, for a charge and its mirror image with the calculated dipole, takes out the repulsion of the hole's periodic images. Charges are Bader's, from critic2, and count the hole's own. They're only a rough guide to a shift, since a hole makes its atom's basin swell, and the border between two atoms of one element moves easily. So a species' gain of Bader electrons overstates what the hole draws from the slab, most of all where its atom is bonded to the surface. A bond here is a distance within about 0.4 Å of the sum of two covalent radii.", "scale": "The calculation gives only differences, so each functional is made to match one measured line of each element, which no shift depends on: O 1s at 539.9 eV in H2O gas (as given by Ozaki et al., 2016); C 1s at 290.84 eV in CH4 gas (as given by Wang and Chong, 2025); Ta 4f7/2 at 21.6 eV from the Fermi level in tantalum (as given by the X-Ray Data Booklet).", "known_errors": "Our lab check was on faces of metals, clean and with atoms or small molecules. r²SCAN missed 19 measured shifts of the substrate's own top atoms by 0.07 eV on average, or 20% of their mean size (RPBE by 0.06 eV and PBEsol by 0.06 eV), and by 0.1 at most, and had the right sign in 15 of the 15 of 0.2 eV or more. It missed 34 binding energies by 0.20 eV on average, or 0.05% (RPBE by 0.26 eV and PBEsol by 0.27 eV), and by 0.7 at most. In a change of those from one species or surface to another it missed by 0.29 eV, or 23% of the changes' mean size. That met our own marks. On the molecules by which we chose the PAW files, r²SCAN's shifts differed on average from those of all-electron PySCF, whose whole core relaxes, by 0.03 eV for O (2%; 8 molecules; 0.05 eV in the final-state part alone), 0.05 eV for C (1%; 10 molecules; 0.03 eV in the final-state part alone) and 0.19 eV for Ta (6%; 3 molecules; 0.07 eV in the final-state part alone). In tests on Al, Cu or Ru, a line moved by 0.02 eV on average and 0.07 at most with the holes twice as far apart, at the same coverage (6 holes, in PBEsol); by 0.01 eV on average and 0.02 at most with a finer k-mesh (6 holes, in PBEsol); by 0.04 eV on average and 0.14 at most with a cutoff of 600 eV and exact projectors (6 holes, in r²SCAN). At the top of a tall species the holes' distance moved one by 0.11 eV. No thicker slab of a metal was tested. No shift of a surface species from a free molecule was checked against measurements, and such a one also has the error of the face's vacuum level. The lines are for this coverage, and include the field of the species in the other cells. In three PBEsol tests outside metals, a quarter of the coverage moved a line by 0.14 to 0.37 eV, or 14 to 27% of the species' change to the vacuum level. A line also depends on its structure: bonds 0.02 Å shorter moved one molecule's Hf 4f by 0.22 eV.", "substrate": {"about": "Its own lines are of a hole in a supercell of 64 atoms of the bulk crystal, at the slab's calculated lattice. The scales' crystals have lattices of their own, so even a pure metal's line can differ a little from the one that sets its scale.", "binding_energy_eV": {"Ta 4f7/2": {"r²SCAN": 21.57, "RPBE": 21.57, "PBEsol": 21.57}}, "clean_face's_work_function_eV": {"r²SCAN": 4.89, "RPBE": 4.66, "PBEsol": 4.88}, "work_function_with_the_species_in_r²SCAN_eV": 3.91}, "lines": [{"line": "O 1s", "atom": "O1", "which_is": "O in iPrOH, bonded to H and C, and to 2 Ta of the surface", "atoms_like_it_with_itself": 1, "bond_lengths_ang": {"H": [0.98], "C": [1.51], "surface Ta": [2.36, 2.39]}, "height_over_the_clean_face's_outermost_heavy_atom_ang": 1.9, "binding_energy_eV": {"r²SCAN": 533.65, "RPBE": 533.63, "PBEsol": 533.71}, "shifts": [{"from": "free iPrOH's O bonded to H and C", "eV": {"r²SCAN": 0.04, "RPBE": -0.16, "PBEsol": 0.03}, "initial-state_part_in_r²SCAN_eV": 3.68, "final-state_part_in_r²SCAN_eV": -3.64}], "in_r²SCAN": {"bader_charge_without_and_with_the_hole_e": [-1.3, -1.03], "species'_gain_of_bader_electrons_with_the_hole": 0.55, "correction_for_the_hole's_images_already_included_eV": -0.01}}, {"line": "C 1s", "atom": "C2", "which_is": "C in iPrOH, bonded to H, 2 C and O", "atoms_like_it_with_itself": 1, "bond_lengths_ang": {"H": [1.1], "C": [1.51, 1.51], "O": [1.51]}, "height_over_the_clean_face's_outermost_heavy_atom_ang": 3.1, "binding_energy_eV": {"r²SCAN": 286.68, "RPBE": 286.58, "PBEsol": 286.6}, "shifts": [{"from": "free iPrOH's C bonded to H, O and 2 C", "eV": {"r²SCAN": -0.69, "RPBE": -0.93, "PBEsol": -0.82}, "initial-state_part_in_r²SCAN_eV": 2.11, "final-state_part_in_r²SCAN_eV": -2.8}], "in_r²SCAN": {"bader_charge_without_and_with_the_hole_e": [0.31, -0.71], "species'_gain_of_bader_electrons_with_the_hole": 0.58, "correction_for_the_hole's_images_already_included_eV": -0.03}}, {"line": "C 1s", "atom": "C3", "which_is": "C in iPrOH, bonded to 3 H and C", "atoms_like_it_with_itself": 2, "bond_lengths_ang": {"H": [1.09, 1.09, 1.09], "C": [1.51]}, "height_over_the_clean_face's_outermost_heavy_atom_ang": 3.9, "binding_energy_eV": {"r²SCAN": 285.38, "RPBE": 285.42, "PBEsol": 285.33}, "shifts": [{"from": "free iPrOH's C bonded to 3 H and C (the mean of 2 such atoms, at 290.64 eV in r²SCAN, which lie from 290.56 to 290.73)", "eV": {"r²SCAN": -0.38, "RPBE": -0.54, "PBEsol": -0.47}, "initial-state_part_in_r²SCAN_eV": 1.62, "final-state_part_in_r²SCAN_eV": -2.0}], "in_r²SCAN": {"bader_charge_without_and_with_the_hole_e": [-0.01, -1.16], "species'_gain_of_bader_electrons_with_the_hole": 0.37, "correction_for_the_hole's_images_already_included_eV": -0.11}}, {"line": "Ta 4f7/2", "atom": "Ta4", "which_is": "surface Ta bonded to 10 Ta, and to O of the species", "atoms_like_it_with_itself": 2, "bond_lengths_ang": {"Ta": "2.80 to 3.39", "species O": [2.36]}, "height_over_the_clean_face's_outermost_heavy_atom_ang": 0.1, "binding_energy_eV": {"r²SCAN": 22.08, "RPBE": 22.06, "PBEsol": 22.07}, "shifts": [{"from": "the substrate's own line", "eV": {"r²SCAN": 0.52, "RPBE": 0.49, "PBEsol": 0.51}, "initial-state_part_in_r²SCAN_eV": 0.66, "final-state_part_in_r²SCAN_eV": -0.14}], "in_r²SCAN": {"bader_charge_without_and_with_the_hole_e": [0.08, -0.62], "correction_for_the_hole's_images_already_included_eV": 0.0}}], "agreement_of_the_functionals": {"shifts_whose_sign_they_agree_on": 3, "shifts_whose_sign_they_disagree_on": 0, "other_shifts_within_0.1_eV_of_zero_in_one_or_more": 1, "their_mean_span": "0.16 eV, or 39% of the shifts' mean size"}, "clean_face's_top_atoms'_binding_energies_in_r²SCAN_eV": ["Ta bonded to 10 Ta, 0.0 Å deep: 21.91", "Ta bonded to 14 Ta, 2.2 Å deep: 21.58"], "structure": {"about": "In Å, with z along the outward normal. The atoms with lines are numbered, and the rest of the species and the slab's nearest atoms follow.", "cell_ang": [[11.41, 0.0, 0.0], [-3.803, 10.757, 0.0], [0.0, 0.0, 22.0]], "atoms": ["O1 0.00 0.00 0.00", "C2 -0.84 -0.28 1.21", "C3 -1.03 1.01 1.97", "Ta4 0.42 -1.37 -1.87", "C -0.19 -1.39 1.99", "H -0.07 1.39 2.33", "H -1.48 1.77 1.33", "H -1.68 0.84 2.83", "H -1.79 -0.61 0.76", "H -0.06 -2.28 1.37", "H 0.78 -1.08 2.38", "H -0.82 -1.65 2.85", "H 0.91 0.19 0.29", "Ta -0.55 1.40 -1.86", "Ta 1.36 -4.01 -1.92", "Ta -0.53 -2.68 -4.17", "Ta 1.36 0.00 -4.14", "Ta 3.26 -1.35 -1.93", "Ta -2.53 -1.34 -1.97", "Ta 2.41 1.37 -1.97", "Ta 2.31 -2.68 -4.16", "Ta -1.47 -4.02 -1.93", "Ta -1.49 0.02 -4.14"]}, "run_times": ["the ground state of a slab in VASP, in PBEsol and then RPBE and then r²SCAN (76 atoms): 1,905 s on 16 vCPUs (AMD EPYC).", "a core hole of a slab in VASP, in PBEsol and then RPBE and then r²SCAN, 4 runs (76 atoms): 2,406 to 3,709 s each on 16 vCPUs (AMD EPYC, Intel Xeon)."]}